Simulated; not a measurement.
{"formula": "Ti3InN", "space_group": "Pm-3m", "property": "surface energy and work function", "of": {"face": "(1 1 0)", "termination": "half a plane of Ti, with TiInN at 1.50 Å beneath it as cut"}, "method": {"name": "r²SCAN on a slab", "program": "dft"}, "notes": ["The cut leaves half of one plane on each side, and a face that ends in a whole plane can have very different values.", "The cut breaks 24.5 Ti–In (2.94 to 3.01 Å), 24.5 Ti–Ti (2.92 to 3.01 Å) and 8.2 Ti–N (2.13 Å) bonds per nm², for the two new faces together.", "The slab is bare and stoichiometric. A learned potential (PET-OMat) chose its cut and starting positions, from which r²SCAN relaxed it.", "The remaining notes are on the crystal's structure and ground state.", "A real form can lie above another if it is made at high pressure or temperature. DFT can also misrank two forms, as r²SCAN puts rutile above anatase, and hcp Co above bcc."], "caution": "Some of these results are doubtful; see the notes after them.", "values": {"surface_energy_J_per_m2": null, "work_function_eV": null}, "structure": {"cell": {"a": 4.194}, "sites": [["Ti", "3c", 0, 0.5, 0.5], ["In", "1a", 0, 0, 0], ["N", "1b", 0.5, 0.5, 0.5]], "relaxed_in": "r²SCAN", "starting_structure": "a calculated one from the Materials Project", "slab": {"atoms": 40, "thickness_A": 12.0, "surface_cell": {"a": 6.01, "b": 8.16, "gamma": 90.0}}}, "ground_state": {"method": "r²SCAN", "program": "dft", "energy_above_hull_meV_per_atom": 28, "magnetic_order": "antiferromagnetic"}, "notes_on_the_results": {"notes": ["The slab, or the cell that it's set against, may not have kept the crystal's state of spins and orbitals. So its figures are unreliable, and none is given as a value.", "The remaining notes are on the crystal's structure and ground state.", "The crystal lies 28 meV per atom above another structure of this formula, one from OQMD in space group Cmcm.", "DFT often gives a metal weak moments that the real one lacks, so this one's may not be real.", "In its magnetic order, a distortion strains the crystal by up to 2.8% and shifts atoms by up to 0.02 Å, which is averaged out in the structure that is given."], "on_the_method": {"known_error": "None applies, since it gives no value."}}, "run_times": {"this_property": ["The learned potential PET-OMat, first guess at the structure, which DFT may not use (10 atoms): 11 s on 4 vCPUs (Intel Xeon).", "The learned potential PET-OMat, screening and relaxations of candidate slabs, 3 runs (at most 96 atoms): from 30 s (1 face) to 1.8 min (7 faces) on 16 vCPUs, summing to 3.1 min.", "r²SCAN relaxation in a fixed cell, 3 runs (spin-polarised, cell with vacuum): from 89 s (20 atoms, 81 k-points, 5 steps) to 23 min (40 atoms, 30 k-points, 7 steps) on 16 vCPUs (AMD EPYC), summing to 29 min.", "r²SCAN relaxation in a fixed cell, 3 runs (spin-polarised, cell with vacuum): from 39 min (40 atoms, 30 k-points, 8 steps) to 71 min (50 atoms, 24 k-points, 7 steps) on 32 vCPUs (AMD EPYC), summing to 2.9 h.", "r²SCAN single point, 8 runs (spin-polarised): from 46 s (10 atoms, 1,352 k-points) to 18 min (50 atoms, 54 k-points, cell with vacuum) on 16 vCPUs (AMD EPYC), summing to 50 min.", "r²SCAN single point (50 atoms, 54 k-points, spin-polarised, cell with vacuum): 2.1 h on 32 vCPUs (Intel Xeon).", "r²SCAN relaxation in a fixed cell, with its SCF unconverged, 3 runs (spin-polarised, cell with vacuum): from 19 min (50 atoms, 24 k-points) to 38 min (40 atoms, 30 k-points, 3 steps) on 16 vCPUs (AMD EPYC), summing to 79 min.", "Together these used 202 vCPU-hours.", "These runs were for 6 cuts of its faces together."]}}